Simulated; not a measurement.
{"formula": "BaNp2N4", "space_group": "Fd-3m", "property": "Bader charges", "method": {"name": "r²SCAN, with Bader's analysis of the density", "program": "our DFT code", "known_error": "In our tests on over 100 crystals, our DFT code's and VASP's mean charges of an element differed by 0.01 e in the median, and by about 0.3 e at most, in perchlorates, where our DFT code's match a calculation with all the electrons."}, "notes": ["A Bader charge is not an oxidation state: in a salt it's usually smaller, and in an alloy it also counts how the atoms share the space.", "Our own script averages the atoms' charges, and gives any maximum of the density on a bond between two like atoms of a non-metal or metalloid to those atoms.", "Electrons between the atoms, as in an electride, count as an atom's unless the density has a maximum there.", "The values leave out spin–orbit coupling.", "The remaining notes are on the crystal's structure and ground state.", "A partly filled 5f shell has several states in r²SCAN, and a calculation can end in one that is up to 0.1 eV per atom above the lowest, with another gap and another ranking of the magnetic orders. In our tests, r²SCAN's volumes for metals with moments on uranium, plutonium or americium ran from 6% too small to 15% too large.", "The ground state's moments on neptunium are the spins alone, without the orbital moments that spin–orbit coupling brings. The real moments on neptunium, and their order, may be quite different, and in many such metals they vanish.", "DFT can miss strong correlation in the 5f bands of neptunium, so the real states at the Fermi level may be quite different.", "r²SCAN can give a metal moments that are too large, or that the real one lacks, and can choose the wrong order."], "values": {"mean_charges_e": {"Ba": 1.43, "Np": 2.22, "N": -1.47}, "mean_basin_volumes_Å3": {"Ba": 27.7, "Np": 17.1, "N": 15.8}}, "structure": {"origin_choice": 2, "cell": {"a": 10.007}, "sites": [["Ba", "8a", 0.125, 0.125, 0.125], ["Np", "16d", 0.5, 0.5, 0.5], ["N", "32e", 0.2772, 0.2772, 0.2772]], "relaxed_in": "r²SCAN", "starting_structure": "a guess, made by putting other elements into another crystal's structure, and relaxing or resizing it with learned potentials"}, "ground_state": {"method": "r²SCAN", "program": "our DFT code", "energy_above_hull_meV_per_atom": 37, "magnetic_order": "ferromagnetic"}, "notes_on_the_results": {"notes": ["The remaining notes are on the crystal's structure and ground state.", "Spin–orbit coupling takes the ground state's density of states at the Fermi level from 0.63 to 0.50 per eV per atom."]}, "run_times": {"this_property": ["Our DFT code, r²SCAN single point with Bader charges (14 atoms, 7×7×7 k-mesh, spin-polarised): 97 s on 4 vCPUs (Intel Xeon)."]}}